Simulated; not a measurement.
{"formula": "SnSb6Te10", "space_group": "R-3m", "property": "electric field gradients and quadrupole couplings", "method": {"name": "r²SCAN+rVV10", "program": "dft", "known_error": "These runs use's own PAW data, which differ from the ground state's."}, "notes": ["The gradients are for atoms at rest. Vzz is the tensor's principal value of largest size. A coupling is the size of eQVzz/h, for the isotope's tabulated quadrupole moment Q (Stone, IAEA, INDC(NDS)-0833, 2021). A site's number counts its element's sites in the structure's order.", "Spin–orbit coupling is left out, which can move the gradients at and beside Sn, Sb and Te. In our tests it moved some heavy elements' by next to nothing, and Bi's in Bi₂Se₃ by over half.", "The remaining notes are on the crystal's structure and ground state.", "The ground state's band edges weren't searched for again with spin–orbit coupling, so its gap with that may be too wide. The ground state's two gaps alone don't show whether spin–orbit coupling has inverted the bands.", "Without spin–orbit coupling, a narrow gap in r²SCAN+rVV10 of a compound of Sb, Te, Hg or Tl can be too wide as well as too narrow.", "With spin–orbit coupling a gap in r²SCAN+rVV10 is usually too narrow, unless the bands are inverted, so it needn't be nearer the real one than the gap without."], "caution": "Some of these results are doubtful; see the notes after them.", "structure": {"cell": {"a": 4.307, "c": 103.674}, "sites": [["Sn", "3a", 0, 0, 0], ["Sb", "6c", 0, 0, 0.2351], ["Sb", "6c", 0, 0, 0.2959], ["Sb", "6c", 0, 0, 0.4696], ["Te", "6c", 0, 0, 0.0536], ["Te", "6c", 0, 0, 0.1172], ["Te", "6c", 0, 0, 0.1808], ["Te", "6c", 0, 0, 0.3516], ["Te", "6c", 0, 0, 0.4153]], "relaxed_in": "r²SCAN+rVV10", "starting_structure": "a guess, made by putting other elements into another crystal's structure, and relaxing or resizing it with learned potentials"}, "values": {"sites": {"Sn": {"Vzz_1e21_V_per_m2": 0.41, "asymmetry": 0.0}, "Sb1": {"Vzz_1e21_V_per_m2": 0.68, "asymmetry": 0.0, "Vzz_axis": "along c", "isotope": "121Sb", "quadrupole_coupling_size_MHz": 8.96, "highest_NQR_line_MHz": 2.69}, "Sb2": {"Vzz_1e21_V_per_m2": 0.029, "asymmetry": 0.0, "Vzz_axis": "along c", "isotope": "121Sb", "quadrupole_coupling_size_MHz": 0.384, "highest_NQR_line_MHz": 0.115}, "Sb3": {"Vzz_1e21_V_per_m2": 0.68, "asymmetry": 0.0, "Vzz_axis": "along c", "isotope": "121Sb", "quadrupole_coupling_size_MHz": 8.94, "highest_NQR_line_MHz": 2.68}, "Te1": {"Vzz_1e21_V_per_m2": -5.28, "asymmetry": 0.0}, "Te2": {"Vzz_1e21_V_per_m2": 10.9, "asymmetry": 0.0}, "Te3": {"Vzz_1e21_V_per_m2": -4.33, "asymmetry": 0.0}, "Te4": {"Vzz_1e21_V_per_m2": 9.82, "asymmetry": 0.0}, "Te5": {"Vzz_1e21_V_per_m2": -4.26, "asymmetry": 0.0}}}, "ground_state": {"method": "r²SCAN+rVV10", "program": "dft", "energy_above_hull_meV_per_atom": 0, "magnetic_order": "none"}, "notes_on_the_results": {"notes": ["At Sb1, a coarser mesh of k-points changes the gradient by 7%.", "At Sb2, a coarser mesh of k-points changes the gradient by 98%.", "At Sb3, a coarser mesh of k-points changes the gradient by 9%.", "By Löwdin's projections in the DFT code, Sb1's p orbital along the axis of Vzz holds 0.92 electrons, and the two across it 0.92 each on average; Sb2's p orbital along the axis of Vzz holds 0.92 electrons, and the two across it 0.92 each on average; Sb3's p orbital along the axis of Vzz holds 0.92 electrons, and the two across it 0.92 each on average. These counts move charge from anions to cations, so they compare only between sites with like neighbours, and to about 0.03 electron. In our tests an imbalance of under 0.2 electron followed the gradient poorly."]}, "run_times": {"this_property": ["r²SCAN+rVV10 single point with electric field gradients (17 atoms, 484 k-points): 2.6 min on 4 vCPUs (Intel Xeon).", "r²SCAN+rVV10 single point with electric field gradients on a coarser k-mesh as a check (17 atoms, 196 k-points): 65 s on 4 vCPUs (Intel Xeon).", "r²SCAN+rVV10 single point (17 atoms, 100 k-points): 23 s on 16 vCPUs (AMD EPYC).", "Together these used 21 vCPU-minutes."]}}